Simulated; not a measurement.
{"formula": "Ca2Mg12Al7", "space_group": "P-3", "property": "Bader charges", "method": {"name": "r²SCAN, with Bader's analysis of the density", "program": "our DFT code", "known_error": "In our tests on over 100 crystals, our DFT code's and VASP's mean charges of an element differed by 0.01 e in the median, and by about 0.3 e at most, in perchlorates, where our DFT code's match a calculation with all the electrons."}, "notes": ["Sites are numbered by element in the order of the structure's list, and are given only where an element's atoms differ by 0.05 e or more.", "A Bader charge is not an oxidation state: in a salt it's usually smaller, and in an alloy it also counts how the atoms share the space.", "Our own script averages the atoms' charges, and gives any maximum of the density on a bond between two like atoms of a non-metal or metalloid to those atoms.", "Electrons between the atoms, as in an electride, count as an atom's unless the density has a maximum there."], "structure": {"cell": {"a": 12.568, "c": 3.317}, "sites": [["Ca", "2d", "1/3", "2/3", 0.2453], ["Mg", "6g", 0.0734, 0.4528, 0.7503], ["Mg", "6g", 0.0803, 0.2461, 0.2579], ["Al", "1a", 0, 0, 0], ["Al", "6g", 0.1346, 0.7107, 0.746]], "relaxed_in": "r²SCAN", "starting_structure": "a calculated one from the Alexandria database"}, "values": {"mean_charges_e": {"Ca": 1.24, "Mg": 1.36, "Al": -2.69}, "charges_of_unlike_sites_e": {"Mg1": 1.34, "Mg2": 1.39, "Al1": -2.54, "Al2": -2.72}, "mean_basin_volumes_Å3": {"Ca": 15.3, "Mg": 8.6, "Al": 45.7}}, "ground_state": {"method": "r²SCAN", "program": "our DFT code", "energy_above_hull_meV_per_atom": 66, "magnetic_order": "none"}, "run_times": {"this_property": ["Our DFT code, r²SCAN single point with Bader charges (21 atoms, 240 k-points): 15 s on 16 vCPUs (AMD EPYC)."]}}